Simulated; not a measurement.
{"formula": "AuCrO2", "space_group": "R-3m", "property": "relaxed structure and formation energy", "method": {"name": "r²SCAN+U (U = 1 eV on Cr)", "program": "dft", "known_error": "On oxides and halides with a U in our tests, it missed measured formation enthalpies by 0.03 eV per atom and volumes by 1% on average. Its competing phases and elements may have used any of our builds. Put on one zero, their energies agreed within 0.13 meV per atom in nine of ten, but about one magnetic run in fifty ended in another state."}, "notes": ["A learned potential took the relaxation's first steps, and DFT finished it. No distortion of lower symmetry was looked for, except any that an order of spins or orbitals brings, so the crystal may be unstable against one.", "The values with spin–orbit coupling rest on a further run, with no atom moved and the spins started along c. All the others leave it out.", "The hull is built from a list of measured and predicted phases of these elements, in the same method. Most of those were relaxed by a learned potential and then loosely by DFT, which in a few left the potential's cell as it was.", "The energies of the metals with a U, and of O₂, F₂ and Cl₂, each have a shift that is fitted to measured formation enthalpies.", "The formation energy is relative to fcc Au, Cr's fitted energy and O₂'s fitted energy.", "The relaxed crystal is itself among the listed phases, one from the Materials Project.", "Its gap is called direct or indirect in the zone of the magnetic cell, which is twice as large as the crystal's primitive cell and folds its bands.", "In our tests on oxides, the gap in r²SCAN with a U missed measured ones by 0.5 eV on average, and was about as often too wide as too narrow.", "With spin–orbit coupling a gap in r²SCAN+U is usually too narrow, so it needn't be nearer the real one than the gap without.", "r²SCAN+U can choose the wrong magnetic order, or give one to a crystal that really has none."], "structure": {"cell": {"a": 3.019, "c": 18.325}, "sites": [["Au", "3a", 0, 0, 0], ["Cr", "3b", 0, 0, 0.5], ["O", "6c", 0, 0, 0.1133]], "relaxed_in": "r²SCAN+U (U = 1 eV on Cr)", "before_relaxation": {"source": "a calculated one from the Open Quantum Materials Database", "space_group": "R-3m", "cell": {"a": 3.057, "c": 18.404}, "sites": [["Au", "3a", 0, 0, 0], ["Cr", "3b", 0, 0, 0.5], ["O", "6c", 0, 0, 0.1133]]}}, "values": {"formation_energy_eV_per_atom": -1.577, "energy_above_hull_meV_per_atom": 0, "band_gap_eV": 1.46, "gap_is_direct": false, "least_direct_gap_eV": 2.11, "density_g_per_cm3": 9.67, "volume_Å3_per_atom": 12.06, "magnetic_order": "antiferromagnetic", "kind_of_order_is_decided_in_this_method": true, "net_moment_μB_per_formula_unit": 0.0, "formation_energy_with_spin_orbit_eV_per_atom": -1.573, "band_gap_with_spin_orbit_eV": 1.34, "dimensions_of_bonding": 3, "is_polar": false, "nearest_neighbours_Å": {"Cr–O": 2.0, "Au–O": 2.08}, "neighbours": {"Au": "2 O at 2.08 Å (180° apart) and 6 Au at 3.02 Å", "Cr": "6 O at 2.00 Å [CrO₆ octahedron, angles 82 to 98°]", "O": "3 Cr at 2.00 Å and 1 Au at 2.08 Å"}, "shortest_distances_of_other_pairs_Å": {"Cr–Cr": 3.02, "Au–Cr": 3.52}, "lowest_mixture_of_other_formulas": [{"formula": "CrO2", "space_group": "P4_2/mnm", "share_of_atoms": 0.75, "formation_energy_eV_per_atom": -2.077, "structure_is_from": "the Materials Project"}, {"formula": "Au", "share_of_atoms": 0.25}], "energy_above_that_mixture_meV_per_atom": -19}, "notes_on_the_results": {"notes": ["Through its 6 O, Cr shares edges with 6 Cr. That count leaves out Au.", "Another structure of this formula, one from the Materials Project in space group P6_3/mmc, is level with the crystal, and has nearly the same volume.", "Occupations of the d shells' natural orbitals, out of 1 for each spin, with U = 1 eV on Cr: Cr, majority 0.98 × 3, 0.32 × 2 and minority 0.23 × 2, 0.09 × 2, 0.07."]}, "run_times": {"relaxation_and_ground_state": ["The learned potential PET-OMat, first guess at the structure, which DFT may not use (4 atoms): 11 s on 4 vCPUs (AMD EPYC).", "r²SCAN+U single point, 12 runs: from 5 s (4 atoms, 256 k-points, spin-polarised) to 36 s (16 atoms, 64 k-points, spin-polarised, light settings) on 4 vCPUs (Intel Xeon), summing to 3.1 min.", "r²SCAN+U single point (16 atoms, 400 k-points, spin-polarised): 33 s on 16 vCPUs (Intel Xeon).", "r²SCAN+U relaxation (4 atoms, 256 k-points, spin-polarised, 6 steps): 16 s on 4 vCPUs (Intel Xeon).", "r²SCAN+U relaxation, 2 runs (spin-polarised, 5 steps): 17 s (8 atoms, 800 k-points) and 24 s (16 atoms, 60 k-points) on 16 vCPUs (Intel Xeon).", "r²SCAN+U single point with band energies, 3 runs (8 atoms, 800 k-points, spin-polarised): from 8 s (bands at 37 k-points) to 19 s (bands at 89 k-points) on 16 vCPUs (Intel Xeon), summing to 41 s.", "r²SCAN+U single point with band energies, 2 runs (8 atoms, spin-polarised): 12 s (100 k-points, bands at 11 k-points) and 40 s (800 k-points, bands at 26 k-points) on 4 vCPUs (Intel Xeon).", "r²SCAN+U+SOC single point with band energies (8 atoms, 100 k-points, bands at 11 k-points): 16 s on 4 vCPUs (Intel Xeon).", "r²SCAN+U+SOC single point with band energies (8 atoms, 100 k-points, with a search for the band edges over many further k-points): 34 s on 16 vCPUs (Intel Xeon).", "Together these used 58 vCPU-minutes."]}}